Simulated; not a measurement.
{"formula": "CsRb(SH)2", "space_group": "Pm", "property": "refractive index and optical absorption", "method": {"name": "r²SCAN+rVV10 by independent particles, moved to HSE06's gap, without excitons, local fields, phonons or spin–orbit coupling", "program": "dft", "known_error": "In our tests on 54 crystals with direct gaps over 1.2 eV, it missed the refractive index measured below the gap by 3% on average, while Abbe numbers were about a quarter too high, and absorption near the edge was often only half the measured."}, "notes": ["The remaining notes are on the crystal's structure and ground state.", "The gap in r²SCAN+rVV10 is typically 20 to 30% too narrow, by our tests."], "structure": {"cell": {"a": 4.654, "b": 5.25, "c": 7.023, "beta": 102.91}, "sites": [["Cs", "1a", 0, 0, 0], ["Rb", "1b", 0.4509, 0.5, 0.5237], ["H", "1a", 0.7074, 0, 0.3544], ["H", "1b", 0.7581, 0.5, 0.1635], ["S", "1a", 0.9482, 0, 0.502], ["S", "1b", 0.499, 0.5, 0.0318]], "relaxed_in": "r²SCAN+rVV10", "starting_structure": "a calculated one from the Open Quantum Materials Database"}, "values": {"refractive_index_at_long_wavelengths": 1.7, "electronic_permittivity": 2.88, "refractive_index_at_589_nm": 1.73, "refractive_index_at_589_nm_by_polarisation": {"at 27° from a": 1.72, "at 14° from c": 1.74, "along b": 1.74}, "birefringence_at_long_wavelengths": 0.008, "birefringence_at_589_nm": 0.016, "abbe_number": 27, "onset_of_direct_absorption_at_1_per_μm_eV": 4.29, "onset_above_band_gap_eV": 0.06, "onset_of_direct_absorption_at_10_per_μm_eV": 5.0, "direct_absorption_at_589_nm_per_μm": 0, "efficiency_of_an_ideal_solar_cell_0.5_μm_thick_by_direct_absorption_percent": 0.0}, "ground_state": {"method": "r²SCAN+rVV10", "program": "dft", "energy_above_hull_meV_per_atom": 33, "magnetic_order": "none"}, "notes_on_the_results": {"notes": ["Every transition is moved up by 0.68 eV, which makes the least direct gap 4.24 eV, as in HSE06. That is also its band gap.", "The transition across r²SCAN+rVV10's least direct gap, at Γ, is allowed: its Kane energy 2|p|²/m is 1.48 eV, as a mean over polarisations. Another strong transition lies only 0.05 eV higher, and isn't counted.", "Some polarisation reaches 1 per μm at 4.25 eV, and at 4.72 eV all of them do, a spread of 0.47 eV. The first polarisation lies along b and the last at 45° from a, 90° apart.", "Up to 11 eV, the mean ε₂, smoothed by 0.1 eV, has peaks of 2.2 at 6.2 eV, 2.1 at 7.2 eV and 4.9 at 9.3 eV.", "The onsets share the error of HSE06's gap. In our tests on crystals other than halides to which it gave 4 to 6 eV, HSE06 missed 14 measured band gaps by 0.4 eV on average, nearly always too narrow, and 28 edges of absorption by as much, either way."]}, "run_times": {"this_property": ["HSE06 single point with band energies (6 atoms, 30 k-points, bands at 8 k-points): 10 s on 16 vCPUs (Intel Xeon).", "r²SCAN+rVV10 single point with independent-particle optics (6 atoms, 96 k-points, 47 bands, k·p interpolation between the k-points): 35 s on 4 vCPUs (Intel Xeon).", "r²SCAN+rVV10 single point with independent-particle optics (6 atoms, 96 k-points, 1 k-point for the optics, 16 empty bands): 25 s on 4 vCPUs (Intel Xeon).", "Together these used 6.7 vCPU-minutes."]}}